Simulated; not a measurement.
{"formula": "CaGd2O4", "space_group": "Cmcm", "property": "phonon spectrum", "method": {"name": "harmonic phonons by finite displacements in r²SCAN", "program": "Our DFT code for the forces and phonopy 4.13 for the interpolation, with our own scripts for the force constants and sums", "known_error": "In our tests of r²SCAN, 11 of 136 crystals with a measured structure had an imaginary mode, and in 7 crystals whose lowest mode was at 20i to 73i cm⁻¹, VASP's lay within 9 cm⁻¹ of it."}, "notes": ["The LO–TO splitting is from Born charges and ε∞ found by perturbation theory in our DFT code with PBEsol, on the crystal as relaxed in PBEsol, so the longitudinal modes and the highest frequency are less sure than the rest.", "The zone's boundary is listed only where a wave doubles the cell.", "A negative frequency is an imaginary one.", "Wavevectors q are in the reciprocal axes of the conventional cell. After ≡ comes the shortest equivalent one.", "The remaining notes are on the crystal's structure and ground state.", "The gap in r²SCAN is typically 20 to 30% too narrow, by our tests.", "r²SCAN can choose the wrong magnetic order, or give one to a crystal that really has none."], "caution": "Some of these results are doubtful; see the notes after them.", "structure": {"cell": {"a": 3.344, "b": 11.167, "c": 11.009}, "sites": [["Ca", "4c", 0, 0.1125, 0.25], ["Gd", "8f", 0, 0.368, 0.0753], ["O", "4a", 0, 0, 0], ["O", "4c", 0, 0.4711, 0.25], ["O", "8f", 0, 0.268, 0.6144]], "relaxed_in": "r²SCAN", "starting_structure": "a calculated one from the Materials Project"}, "values": {"has_imaginary_modes": true, "most_imaginary_frequency_cm-1": -16, "most_imaginary_at": "q = (1/2, 0, 0)", "highest_frequency_cm-1": 582, "optical_frequencies_at_gamma_cm-1": [9, 15, 85, 88, 97, 98, 106, 120, 121, 141, 166, 175, 186, 195, 221, 241, 245, 256, 271, 275, 291, 297, 308, 314, 319, 325, 329, 342, 363, 366, 369, 388, 394, 429, 481, 487, 539, 543, 580], "frequencies_at_zone_boundary_cm-1": {"q = (0, 0, 1/2)": [11, 11, 43, 43, 74, 74, 87, 87, 97, 97, 131, 131, 159, 159, 173, 173, 220, 220, 243, 243, 265, 265, 294, 294, 306, 306, 320, 320, 340, 340, 364, 364, 379, 379, 390, 390, 484, 484, 533, 533, 581, 581], "q = (1/2, 1/2, 0)": [27, 71, 87, 92, 114, 116, 125, 130, 133, 139, 154, 184, 185, 192, 213, 227, 238, 240, 248, 257, 282, 282, 303, 304, 323, 340, 352, 352, 356, 366, 369, 378, 388, 400, 400, 402, 410, 423, 472, 488, 528, 547], "q = (1, 0, 0) ≡ (0, 1, 0)": [39, 53, 55, 63, 80, 80, 92, 92, 99, 103, 107, 108, 139, 164, 166, 175, 190, 233, 244, 267, 276, 277, 286, 287, 289, 293, 297, 325, 326, 329, 359, 364, 365, 370, 402, 405, 501, 502, 538, 555, 564, 569], "q = (1, 0, 1/2) ≡ (0, 1, 1/2)": [53, 53, 65, 65, 72, 72, 90, 90, 99, 99, 106, 106, 154, 154, 172, 172, 211, 211, 256, 256, 281, 281, 287, 287, 294, 294, 295, 295, 333, 333, 362, 362, 380, 380, 394, 394, 503, 503, 542, 542, 569, 569], "q = (1/2, 1/2, 1/2)": [55, 55, 94, 94, 108, 108, 127, 127, 135, 135, 172, 172, 190, 190, 220, 220, 239, 239, 252, 252, 288, 288, 304, 304, 334, 334, 347, 347, 357, 357, 376, 376, 396, 396, 399, 399, 418, 418, 477, 477, 540, 540]}, "dispersion_cm-1": {"(ζ, 0, 0)": {"ζ = 0": [0, 0, 0, 9, 15, 85, 88, 97, 98, 106, 120, 121, 141, 166, 175, 186, 195, 221, 241, 255, 271, 275, 291, 297, 308, 314, 319, 325, 329, 342, 363, 365, 369, 388, 394, 429, 481, 487, 538, 539, 543, 580], "ζ = 5/12*": [-30, 78, 92, 95, 110, 112, 126, 132, 137, 145, 149, 181, 187, 188, 206, 225, 241, 241, 247, 250, 277, 286, 320, 320, 327, 336, 341, 347, 357, 366, 369, 369, 388, 388, 393, 394, 420, 422, 477, 486, 537, 554], "ζ = 1/2": [-16, 82, 87, 93, 116, 117, 120, 129, 132, 145, 147, 184, 188, 189, 212, 229, 238, 242, 249, 256, 280, 284, 313, 316, 323, 330, 338, 350, 356, 366, 374, 374, 395, 397, 400, 402, 412, 416, 477, 488, 527, 547], "ζ = 1": [39, 53, 55, 63, 80, 80, 92, 92, 99, 103, 107, 108, 139, 164, 166, 175, 190, 233, 244, 267, 276, 277, 286, 287, 289, 293, 297, 325, 326, 329, 359, 364, 365, 370, 402, 405, 501, 502, 538, 555, 564, 569]}, "(0, ζ, 0)": {"ζ = 0": [0, 0, 0, 9, 15, 85, 88, 97, 98, 106, 121, 121, 141, 166, 175, 195, 196, 221, 241, 245, 271, 275, 285, 291, 297, 314, 319, 325, 329, 342, 363, 366, 369, 387, 394, 429, 481, 487, 527, 543, 558, 580], "ζ = 1/2*": [37, 38, 46, 60, 75, 77, 83, 85, 91, 100, 105, 119, 144, 162, 164, 185, 196, 242, 253, 258, 258, 275, 278, 291, 295, 307, 318, 320, 329, 341, 357, 360, 365, 369, 401, 419, 490, 499, 532, 551, 564, 569], "ζ = 1": [39, 53, 55, 63, 80, 80, 92, 92, 99, 103, 107, 108, 139, 164, 166, 175, 190, 233, 244, 267, 276, 277, 286, 287, 289, 293, 297, 325, 326, 329, 359, 364, 365, 370, 402, 405, 501, 502, 538, 555, 564, 569]}, "(0, 0, ζ)": {"ζ = 0": [0, 0, 0, 15, 50, 85, 88, 97, 98, 120, 121, 141, 147, 166, 175, 186, 195, 226, 241, 245, 255, 275, 291, 297, 308, 311, 314, 325, 329, 342, 363, 366, 369, 385, 388, 394, 481, 487, 522, 539, 571, 580], "ζ = 1/4*": [6, 14, 24, 39, 51, 85, 88, 97, 98, 101, 132, 132, 158, 165, 165, 181, 208, 225, 241, 244, 258, 272, 292, 296, 306, 309, 316, 324, 334, 342, 363, 366, 372, 383, 388, 392, 482, 486, 526, 538, 575, 581], "ζ = 1/2": [11, 11, 43, 43, 74, 74, 87, 87, 97, 97, 131, 131, 159, 159, 173, 173, 220, 220, 243, 243, 265, 265, 294, 294, 306, 306, 320, 320, 340, 340, 364, 364, 379, 379, 390, 390, 484, 484, 533, 533, 581, 581]}}, "density_of_states": {"bin_width_cm-1": 40, "percent_of_modes": [1, 6, 11, 10, 8, 6, 8, 9, 13, 12, 4, 2, 4, 5, 1], "percent_imaginary": 0.1}, "mean_frequency_cm-1": null, "zero_point_energy_meV_per_atom": null, "vibrational_entropy_J_per_K_mol_atoms": null, "isochoric_heat_capacity_J_per_K_mol_atoms": null}, "ground_state": {"method": "r²SCAN", "program": "our DFT code", "energy_above_hull_meV_per_atom": 92, "magnetic_order": "antiferromagnetic"}, "notes_on_the_results": {"notes": ["The force constants are from frozen waves at 6 distinct wavevectors, on a superlattice that is at least 6 Å across. One more wave was calculated, where the interpolation was imaginary.", "There are imaginary modes at 1 of the 7 wavevectors that were calculated. The lowest calculated mode is 16i cm⁻¹ at q = (1/2, 0, 0). It has 62% of its kinetic energy on Ca, 21% on Gd and 17% on O, and moves the atoms mostly along c. Ca moves furthest. So the crystal would probably distort at 0 K, unless zero-point motion prevents it. Heat can make such a structure stable, which harmonic phonons can't show. The interpolation between the waves goes down to 30i cm⁻¹, which may be its own error.", "At q = (1/2, 0, 0) it gave 30i, and a frozen wave 16i.", "The optical frequencies at Γ are without the shift of the longitudinal modes, which takes none above the highest.", "The sums over the modes don't count as values, since they need every mode to be real. With every imaginary mode, which is 0.1% of all, taken as a real one of the same size, the sums over the zone give a mean frequency of 272 cm⁻¹, a zero-point energy of 50.5 meV per atom, and at 298 K an entropy of 24.7 and a heat capacity of 21.1 J/(K·mol of atoms).", "The forces are those of its calculated antiferromagnetic order at 0 K.", "The dispersion's lines are in the reciprocal axes of the conventional cell, and run from Γ up to the wave that doubles the primitive cell. A point with * is interpolated, which is least sure for the lowest branches, and can make a real mode imaginary. At ζ = 0 the longitudinal modes have their shift for that direction. On a superlattice under 10 Å across, a low mode with * can be off by half or more, as one was in our test of HfVGe. A mode with * that lies below the lowest calculated one may be the interpolation's own error. Here the interpolation may well make the lowest modes too soft.", "The remaining notes are on the crystal's structure and ground state.", "Another structure of this formula, one from the Materials Project in space group Pnma, lies 17 meV per atom below the crystal.", "In rougher runs, whose k-points may differ, another magnetic order lies only 1.5 meV per Gd above the one that is given, and has a gap in r²SCAN that is about 0.3 eV narrower."]}, "run_times": {"this_property": ["Our DFT code, r²SCAN single point (14 atoms, 96 k-points, spin-polarised): 35 s on 4 vCPUs (AMD EPYC).", "Our DFT code, r²SCAN single point, 69 runs (spin-polarised): from 16 s (14 atoms, 96 k-points) to 1.7 min (56 atoms, 24 k-points) on 16 vCPUs, summing to 49 min.", "Our DFT code, PBEsol single point, 2 runs (14 atoms, spin-polarised): 12 s (48 k-points) and 24 s (192 k-points) on 4 vCPUs (AMD EPYC).", "Our DFT code, PBEsol relaxation (14 atoms, 48 k-points, spin-polarised, 7 steps): 33 s on 4 vCPUs (AMD EPYC).", "Our DFT code, PBEsol single point with band energies (14 atoms, 192 k-points, bands at 85 k-points, spin-polarised): 28 s on 16 vCPUs (AMD EPYC).", "Our DFT code, PBEsol single point with band energies (14 atoms, 192 k-points, bands at 11 k-points, spin-polarised): 29 s on 4 vCPUs (AMD EPYC).", "Our DFT code, PBEsol DFPT permittivity and Born charges with their ground state (14 atoms, 80 k-points, further k-points of its own for the field's response, spin-polarised): 25 s on 16 vCPUs (AMD EPYC).", "phonopy, phonon spectrum and thermal properties from given force constants (14 atoms): 4 s on 4 vCPUs (AMD EPYC).", "phonopy, phonon density of states from given force constants (14 atoms): 2 s on 4 vCPUs (AMD EPYC).", "phonopy, phonon dispersion from given force constants (14 atoms): 1 s on 4 vCPUs (AMD EPYC).", "Together these used 13 vCPU-hours."]}}